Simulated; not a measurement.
{"formula": "Ca3LaP2N", "space_group": "Immm", "property": "band gap under pressure", "method": {"name": "r²SCAN, from cells of slightly less and more volume with the shape and atoms relaxed, at 0 K", "program": "dft", "known_error": "In our tests of r²SCAN on nine mostly stiff crystals without moments, the gap's dE/d ln V was on average 1.0 eV from the measured one and its dE/dP 7 meV per GPa, though a soft crystal's error per GPa can be many times that."}, "structure": {"cell": {"a": 4.659, "b": 4.799, "c": 14.994}, "sites": [["Ca", "2a", 0, 0, 0], ["Ca", "4j", 0.5, 0, 0.1734], ["La", "2c", 0.5, 0.5, 0], ["P", "4j", 0.5, 0, 0.3631], ["N", "2b", 0, 0.5, 0.5]], "relaxed_in": "r²SCAN", "starting_structure": "a calculated one from the Alexandria database"}, "values": {"gap_slope_with_pressure_meV_per_GPa": -43.4, "gap_slope_with_log_volume_eV": 2.88, "least_direct_gap_slope_with_log_volume_eV": 3.17, "hydrostatic_bulk_modulus_GPa": 66.3}, "ground_state": {"method": "r²SCAN", "program": "dft", "energy_above_hull_meV_per_atom": 60, "band_gap_eV": 0.9, "magnetic_order": "none"}, "notes_on_the_results": {"notes": ["With 2% less and more volume (steps of 0.02 in ln V), and the shape and atoms relaxed, the pressure changes by +1.38 and −1.27 GPa, which is a bulk modulus of 66.3 GPa. Each 1% of volume changes a by 0.35%, b by 0.33% and c by 0.32%.", "The r²SCAN gap changes by −60 meV when squeezed and by +55 meV when stretched, so dE/d ln V is 2.88 eV and dE/dP is −43.4 meV per GPa.", "The least direct gap changes by −66 meV when squeezed and by +61 meV when stretched, so its dE/d ln V is 3.17 eV and its dE/dP is −47.9 meV per GPa.", "The remaining notes are on the crystal's structure and ground state.", "At its size, the gap in r²SCAN is typically 20 to 40% too narrow, by our tests, and can be under half the real one."]}, "run_times": {"this_property": ["r²SCAN relaxation in a fixed cell, 6 runs (7 atoms, 240 k-points): from 4 s (1 step) to 8 s (3 steps) on 16 vCPUs, summing to 37 s.", "r²SCAN single point with band energies, 3 runs (7 atoms, 147 k-points): from 14 s (bands at 38 k-points) to 15 s (bands at 43 k-points) on 4 vCPUs (AMD EPYC), summing to 44 s.", "Together these used 13 vCPU-minutes."]}}